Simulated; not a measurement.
{"formula": "La2CeSi2", "space_group": "P4/mbm", "property": "magnetic ground state among collinear orders", "method": {"name": "r²SCAN", "program": "dft", "known_error": "On compounds of Ce, Yb and the actinides in our tests, it told rightly whether a magnet has a net moment or is an antiferromagnet in 29 of 41, and gave moments to 30 of 43 that have no magnetic order. Its competing phases and elements may have used any of our builds. Put on one zero, their energies agreed within 0.13 meV per atom in nine of ten, but about one magnetic run in fifty ended in another state."}, "notes": ["The moments are spins alone, and a site's is that within a sphere whose radius is about 0.4 of its atom's shortest bond.", "r²SCAN leaves the 4f electron of trivalent Ce at the Fermi level, which can make an insulator a metal. A partly filled 4f shell has several states in r²SCAN, and a calculation can end in one that is up to 0.1 eV per atom above the lowest.", "r²SCAN can give a metal moments that are too large, or that the real one lacks, and can choose the wrong order.", "The moment on Ce is the spin alone, without the orbital moment, which opposes the spin and is usually larger."], "caution": "Some of these results are doubtful; see the notes after them.", "values": {"magnetic_order": "antiferromagnetic", "kind_of_order_is_decided_in_this_method": false, "net_moment_μB_per_formula_unit": 0.0, "site_moments_μB": {"La": [0.11, -0.11, 0.0], "Ce": [1.15, -1.15], "Si": [0.03, -0.03, 0.0]}, "list_of_orders": [{"order": "the ground state's order (spins opposed in none of the Ce–Ce pairs at 4.44 Å and half at 5.58 Å)", "energy_meV_per_magnetic_atom": -100}, {"order": "spins opposed in all of the Ce–Ce pairs at 4.44 Å and half at 5.58 Å", "energy_meV_per_magnetic_atom": -99}, {"order": "spins opposed in none of the Ce–Ce pairs at 4.44 Å and all at 5.58 Å", "energy_meV_per_magnetic_atom": -5.5}, {"order": "parallel spins", "energy_meV_per_magnetic_atom": 0}]}, "structure": {"cell": {"a": 7.887, "c": 4.436}, "sites": [["La", "4g", 0.1773, 0.6773, 0], ["Ce", "2b", 0, 0, 0.5], ["Si", "4h", 0.3903, 0.8903, 0.5]], "relaxed_in": "r²SCAN", "starting_structure": "a calculated one from the Open Quantum Materials Database"}, "ground_state": {"method": "r²SCAN", "program": "dft", "energy_above_hull_meV_per_atom": 27}, "notes_on_the_results": {"notes": ["By their coarse meshes of k-points, the list's energies can be several meV off.", "The magnetic order is undecided, since the states that were compared may fill their orbitals differently. The values are for the one that ends lowest. Spins are parallel out to 4.44 Å, and opposed in half of the Ce–Ce pairs at 5.58 Å and in half at 7.13 Å. The spins form alternating (110) layers, 5.6 Å apart.", "This is the lowest state found from seven collinear starts. The list's distances and energies, per Ce, are from rougher runs with fewer k-points, on the structure relaxed from parallel spins. With the full k-points, and relaxed only where that promised a gain, this state lies 98 meV per Ce below parallel spins. Relaxing this order promised next to no gain, so its structure is the one to which the parallel start relaxed. The list leaves out further states, from +0.5 up.", "In our runs on such 4f spins, the parallel order and the best opposed one mostly lie within a few meV, so a difference this large probably comes from another filling of the 4f orbitals. So the order is in doubt."]}}